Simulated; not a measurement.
{"step": "CH3C(CH2)(CH3)N* → CH3C(CH3)N* + CH2*", "face": "Al₃Ta(110)", "about": "Part of a network of reactions for the thermal atomic layer deposition of Al3Ta on itself. The slab was cut from the crystal at rev-vdW-DF2's lattice (a = 3.846, c = 8.550 Å), and is 8.1 Å thick, with its lowest 57% of atoms held and Al outermost. In rev-vdW-DF2 it had the lowest surface energy of 23 endings of 9 low-index faces that aren't polar, each in its smallest cell, at chemical potentials midway between those of the film's equilibria with its two neighbouring solids. In rev-vdW-DF2's tests of this slab with Cl, CO and an adatom, a finer k-mesh than the energies' moved an energy of adsorption by up to 0.01 eV (0.7%), a wider cell (where the site was the same) by 0.01 eV (0.6%), and more held layers by 0.04 eV (2.3%), where the percentages are of those energies' mean size.", "method": "Plane-wave PAW DFT in our DFT code. rev-vdW-DF2 made the structures and vibrations, from starts that learned potentials proposed, and r²SCAN+rVV10, optB88-vdW and RPBE are single points on those structures. optB88-vdW is close kin to rev-vdW-DF2, so their agreement shows little, and RPBE has no dispersion, so it binds large fragments too weakly. A star marks what is adsorbed. Each fragment is alone in its cell on a clean face, where a film that grows is crowded and rough. Energies are electronic, with no zero-point energy unless they say so. The slab is Al66Ta18, with its lowest 48 atoms held, in a cell of 1.40 nm² by 25 Å, with a dipole correction. Its k-mesh is 2×2 shifted for structures and 3×3 for energies, which are extrapolated from a Gaussian smearing of 0.2 eV. Each energy had a search for lower electronic states. rev-vdW-DF2's also tested for a magnet, and the other methods have spin only where it found one. Wavenumbers are with the slab held still, so by the reduced mass the stretch of a bond to one of its atoms is too low, by up to about half where that atom is much the lighter. Reactants and products are each at their lowest found, and apart, from runs that aren't among those timed here. Atoms count as bonded within 1.22 times the sum of their covalent radii plus 0.1 Å, and hollows of different stacking aren't told apart.", "search": "The learned potential PET-MAD began 18 scans and 40 guesses with the bonds half made, and refined the lowest, which it also tried at 24 other places. Another learned potential climbed from 32 copies of the lowest tops. DFT tried 1 of the lowest paths, and a lower one may exist. Moves between sites and conformers are taken to be faster than the step. One calculator jumped between all these structures, which is the likely cause of any warning on its trajectory's energy.", "known_errors": ["Against 15 barriers of small molecules on Ru, Rh, Ir and NiAl, derived from measurements (three are those of functionals that match molecular beams, one of them RPBE), the mean absolute error was 0.41 eV (46% of the mean size) in rev-vdW-DF2, 0.50 (55%) in r²SCAN+rVV10, 0.35 (39%) in optB88-vdW and 0.16 (18%) in RPBE. On average rev-vdW-DF2 put the 7 from the gas 0.56 eV (77%) too low, the 5 splittings on the surface 0.29 eV (31%) too low and the 3 recombinations 0.28 eV (22%) too high. In rev-vdW-DF2, 29 differences between them of over 0.2 eV (0.87 on average) were 58% off, and 86% had the right sign. So rev-vdW-DF2 missed our pass mark (0.2 eV and 25%, with differences under 50% off and 85% right in sign). RPBE met it. Trends between faces are barely tested. No measured case had a halogen, a precursor or a large ligand, or was on Mo or a silicide.", "A random 162 steps were searched again on PET-MAD alone, about three times as hard and from another seed. In rev-vdW-DF2 its top was over 0.1 eV lower (about 14% of a typical barrier) in 24, and that much higher in 11. Only 10 of the lower ones were converged saddles that lead to the products, and those were at most 0.5 eV lower.", "As a test of the program alone, VASP made r²SCAN+rVV10 single points on the same structures for 1099 steps of smaller fragments without spin. Its barriers differed from our DFT code's by a mean 0.004 eV (0.6% of their mean size), and by at most 0.03."], "outcome": "The top is a saddle that was converged on DFT's forces, with a negative curvature along its mode. DFT relaxations from its two sides gave the structures before and after it. Those could stop at 0.05 eV/Å, so either may be a shelf and no true minimum.", "top_above_the_reactants_eV": {"rev-vdW-DF2": 0.94, "r²SCAN+rVV10": 0.86, "optB88-vdW": 0.94, "RPBE": 0.93, "range": "0.08 eV, 9% of their mean size (0.08 eV without RPBE)"}, "reaction_energy_eV": {"rev-vdW-DF2": 0.12, "r²SCAN+rVV10": 0.09, "optB88-vdW": 0.07, "RPBE": -0.4, "range": "0.52 eV, 306% of their mean size (0.05 eV without RPBE)", "signs": "differ, but only by RPBE's"}, "rates": {"about": "By transition-state theory, at kT/h over the highest in free energy of the top and the two sides, with no tunnelling, diffusion or count of equivalent paths. Where two fragments meet, a constant is per site, and is to be multiplied by both coverages. The adsorbate's atoms vibrate harmonically on a rigid slab, with imaginary modes and those under 50 cm⁻¹ raised to that, which understates the entropy of what is loosely bound.", "°C": [200, 300, 400], "forward": {"rev-vdW-DF2_zero_point_change_to_the_top_eV": -0.07, "rev-vdW-DF2_prefactor_over_the_top_at_300_°C_per_s": "1.3e+13", "log10_rate_constant_per_s": {"rev-vdW-DF2": [3.7, 5.4, 6.6], "r²SCAN+rVV10": [4.6, 6.1, 7.2], "optB88-vdW": [3.8, 5.5, 6.7], "RPBE": [3.9, 5.6, 6.8], "range": [0.9, 0.7, 0.6], "range_without_RPBE": [0.9, 0.7, 0.6]}}, "backward": {"rev-vdW-DF2_zero_point_change_to_the_top_eV": 0.01, "rev-vdW-DF2_prefactor_over_the_top_at_300_°C_per_s": "1.1e+11", "log10_rate_constant_per_s": {"rev-vdW-DF2": [2.2, 3.7, 4.8], "r²SCAN+rVV10": [2.8, 4.2, 5.2], "optB88-vdW": [1.7, 3.3, 4.4], "RPBE": [-3.2, -0.7, 1.0], "range": [6.0, 4.9, 4.2], "range_without_RPBE": [1.1, 0.9, 0.8]}}}, "in_rev-vdW-DF2": {"apart": {"CH3C(CH2)(CH3)N*": "C to 1 Al; N to 2 Al and 1 Ta", "CH2*": "C to 2 Al", "CH3C(CH3)N*": "N to 2 Al"}, "along_the_path": {"before": {"eV_against_the_top_on_the_structures_mesh": -0.64, "parting_C1–C4_Å": 1.55, "bonded": "C to 1 Al (×2); N to 2 Al and 1 Ta"}, "top": {"eV_against_the_top_on_the_structures_mesh": 0.0, "parting_C1–C4_Å": 2.29, "bonded": "C to 2 Al; C to 1 Al; N to 2 Al and 1 Ta"}, "after": {"eV_against_the_top_on_the_structures_mesh": -0.23, "parting_C1–C4_Å": 3.15, "bonded": "C to 2 Al; N to 2 Al and 1 Ta"}}, "at_the_top": {"bonds_to_the_slab_Å": {"C1–Al(s)": [2.05, 2.07], "C4–Al(s)": [2.34], "N13–Al(s)": [1.87, 1.94], "N13–Ta(s)": [2.29]}, "own_bonds_Å": {"C4–C5": 1.51, "C4–C9": 1.5, "C4–N13": 1.39}, "bader_charge_e": -2.49, "bader_charges_e": {"C1": -1.2, "C4": 0.4, "C5": 0.01, "C9": 0.03, "N13": -1.8}, "work_function_eV": {"clean": 4.01, "with_it": 3.62}, "d_band_centre_of_the_bonded_atoms_when_clean_eV": 0.47, "largest_move_of_a_slab_atom_Å": 0.24, "wavenumbers_cm-1": "193i 91 126 170 203 216 245 278 292 377 434 497 527 568 589 783 816 829 900 958 1018 1035 1199 1257 1308 1337 1353 1403 1406 1423 1433 2898 2903 2951 2966 2973 3024 3030 3043", "structure_Å": "C1 0.00 0.00 1.68; H2 -0.08 -0.80 2.43; H3 -0.24 0.98 2.11; C4 2.23 0.41 2.00; C5 2.63 -0.77 2.87; H6 3.66 -0.61 3.23; H7 2.62 -1.72 2.30; H8 1.97 -0.87 3.74; C9 2.07 1.69 2.75; H10 1.52 1.54 3.69; H11 3.08 2.09 2.98; H12 1.55 2.46 2.15; N13 2.79 0.44 0.73; Al(s) -1.39 -0.33 0.18; Al(s) 1.20 -0.46 0.08; Ta(s) 2.75 1.74 -1.15; Al(s) 4.28 -0.45 0.01"}}, "run_times": ["a search for a fragment's poses with the learned potential PET-MAD (97 atoms): 555 s on 16 vCPUs (AMD EPYC).", "a search for a step's saddles with the learned potential PET-MAD (97 atoms): 887 s on 16 vCPUs (AMD EPYC).", "rev-vdW-DF2 search for a saddle and its ends in our DFT code, with the learned potential PET-MAD choosing the steps (97 atoms): 3,992 s on 16 vCPUs (Intel Xeon).", "rev-vdW-DF2 relaxation of a slab in our DFT code (84 atoms): 35 s on 16 vCPUs (AMD EPYC).", "rev-vdW-DF2 single point on a slab in our DFT code, with a search for lower electronic states, 3 runs (84 to 97 atoms): 18 to 482 s each on 16 vCPUs (AMD EPYC, Intel Xeon).", "r²SCAN+rVV10 single point on a slab in our DFT code, with a search for lower electronic states, 2 runs (84 to 97 atoms): 126 to 428 s each on 16 vCPUs (AMD EPYC, Intel Xeon).", "optB88-vdW single point on a slab in our DFT code, with a search for lower electronic states, 2 runs (84 to 97 atoms): 29 to 52 s each on 16 vCPUs (AMD EPYC).", "RPBE single point on a slab in our DFT code, with a search for lower electronic states, 2 runs (84 to 97 atoms): 28 to 56 s each on 16 vCPUs (AMD EPYC).", "searches for saddles and their ends with a learned potential, and not DFT (97 atoms): 7 s on one shared H100.", "rev-vdW-DF2 force constants of an adsorbate by finite differences in our DFT code, 3 runs (97 atoms): 526 to 1,272 s each on 16 vCPUs (AMD EPYC, Intel Xeon)."]}